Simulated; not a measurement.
{"formula": "LaPdAu11", "space_group": "C2/m", "property": "plasma frequency and Fermi velocity", "method": {"name": "r²SCAN", "program": "The DFT code and BoltzTraP2 26.3.1", "known_error": "In our tests on 28 metals, its plasma frequencies missed the measured ones by 13% in the median and were mostly too high, most of all in the magnets Fe and FeSn, at 1.7 and 2.6 times the measured."}, "notes": ["BoltzTraP2 interpolated the bands from 1845 irreducible k-points. The sums over the Fermi surface are at 300 K, without spin–orbit coupling. The plasma frequency is Drude's, unscreened. All electrons are taken to have one mean free path λ, which isn't calculated. Correlations that make electrons heavier are left out."], "structure": {"cell": {"a": 5.605, "b": 13.551, "c": 7.065, "beta": 112.16}, "sites": [["La", "2a", 0, 0, 0], ["Pd", "2c", 0, 0, 0.5], ["Au", "2d", 0, 0.5, 0.5], ["Au", "4e", 0.25, 0.25, 0], ["Au", "8j", 0.1092, 0.3931, 0.2159], ["Au", "8j", 0.1607, 0.1704, 0.3516]], "relaxed_in": "r²SCAN", "starting_structure": "a calculated one from the Alexandria database"}, "values": {"plasma_frequency_eV": 4.17, "rms_fermi_velocity_1e5_m_per_s": 6.77, "resistivity_times_mean_free_path_1e-16_ohm_m2": 20.6, "lowest_plasma_frequency_eV": 3.33, "highest_plasma_frequency_eV": 4.62, "resistivity_times_mean_free_path_along_best_axis_1e-16_ohm_m2": 17.4, "resistivity_times_mean_free_path_along_worst_axis_1e-16_ohm_m2": 29.4}, "ground_state": {"method": "r²SCAN", "program": "dft", "energy_above_hull_meV_per_atom": 13, "magnetic_order": "none"}, "notes_on_the_results": {"notes": ["The plasma frequency is 4.62 eV at 8° from the normal to the ab plane, 4.44 along b and 3.33 at 8° from a, with a root mean square of 4.17. On their own k-mesh, these sums have 0.28 states per eV and atom at the Fermi level.", "The resistivity times λ is 17.4 × 10⁻¹⁶ Ω m² at 10° from the normal to the ab plane, 18.5 along b and 29.4 at 10° from a, with a harmonic mean of 20.6."]}, "run_times": {"this_property": ["r²SCAN single point with band energies, 9 runs (13 atoms, 240 k-points): from 11 s (bands at 114 k-points) to 54 s (bands at 320 k-points) on 16 vCPUs, summing to 5.2 min.", "BoltzTraP2, band interpolation and Boltzmann transport, 4 runs (13 atoms): from 6 s (4 bands, 114 irreducible k-points) to 28 s (5 bands, 1,845 irreducible k-points) on 4 vCPUs (AMD EPYC), summing to 53 s.", "Together these used 86 vCPU-minutes."]}}